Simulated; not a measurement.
{"formula": "Ag2Cr2TiSe6", "space_group": "P-31m", "property": "vacancy", "of": {"defect": "Ag vacancy", "charge": 0}, "method": {"name": "r²SCAN supercell, relaxed in a fixed cell", "program": "dft", "known_error": "In 25 pure metals the vacancy's energy was 0.3 eV from the measured one on average and up to 1.1 eV off, and five vacancies other than O's in compounds with a gap were 0.2 to 1.1 eV too low; no alloy or metallic compound was checked, and of magnetic compounds only two oxides, whose O vacancies were 0.3 and 0.9 eV too high."}, "notes": ["It is in an antiferromagnetic supercell of 66 atoms that repeats every 11.0 Å.", "This functional tends to spread holes that may really be localised, with a distortion and a deep level, and no starting structure was made to localise a single one.", "Only the neutral defect was calculated, though in a crystal with a gap a charged one may cost less.", "The remaining notes are on the crystal's structure and ground state.", "r²SCAN can choose the wrong magnetic order, or give one to a crystal that really has none."], "caution": "Some of these results are doubtful; see the notes after them.", "values": {"formation_energy_with_its_atom_put_in_its_element_eV": -0.13, "the_same_with_no_atom_moved_eV": 0.04, "element_as": "fcc Ag (space group Fm-3m)", "change_of_net_moment_muB": null}, "structure": {"cell": {"a": 6.365, "c": 6.62}, "sites": [["Ag", "2c", "1/3", "2/3", 0], ["Cr", "2d", "1/3", "2/3", 0.5], ["Ti", "1b", 0, 0, 0.5], ["Se", "6k", 0.3323, 0, 0.2826]], "relaxed_in": "r²SCAN", "starting_structure": "a calculated one from the Alexandria database"}, "ground_state": {"method": "r²SCAN", "program": "dft", "energy_above_hull_meV_per_atom": 15, "magnetic_order": "antiferromagnetic"}, "notes_on_the_results": {"notes": ["Since its energy is below zero, the perfect crystal would give up some Ag to the element.", "Relaxing moves the nearest atoms: 6 Se by 0.05 Å inwards; 2 Cr by 0.02 Å inwards.", "It has no net moment in this cell, where both spins share an odd number of electrons equally, though a lone vacancy would have at least one unpaired. The crystal's gap in r²SCAN is 0.50 eV, and the vacancy leaves 1.0 holes in the valence band or near it. Electrons or holes crowd the band of so small a cell, and an estimate of that, 0.19 eV, has been taken off the energy. Even so, the vacancy's energy can lie 0.5 eV from a lone one's.", "A learned potential (PET-OMat) gave DFT its first guess. It finds the crystal itself ready to distort, which may be its own error, so it didn't look for other minima, and one may be lower.", "The remaining notes are on the crystal's structure and ground state.", "The crystal's relaxation moved far from the starting structure.", "The crystal's relaxation began in space group C2/m with 11 atoms in the primitive cell, and ended within 0.03 Å of the higher symmetry of space group P-31m.", "Without a U, the gap in r²SCAN of a compound with moments on an open d shell can be several times too narrow."]}, "run_times": {"this_property": ["The learned potential PET-OMat, relaxations of a supercell with a vacancy (65 atoms, 1 defect position): 55 s on 16 vCPUs (AMD EPYC).", "r²SCAN relaxation in a fixed cell, 2 runs (9 k-points, spin-polarised): 1.9 min (65 atoms, 5 steps) and 3.4 min (66 atoms, 7 steps) on 16 vCPUs.", "r²SCAN single point, 5 runs (spin-polarised): from 29 s (22 atoms, 27 k-points) to 5.1 min (65 atoms, 36 k-points) on 16 vCPUs, summing to 8.3 min.", "Together these used 3.9 vCPU-hours.", "Its runs, timed or not, include those on the perfect crystal, but not any shared ones behind its element's energy."]}}